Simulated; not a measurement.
{"formula": "Sc4PdPt5", "space_group": "C2/m", "property": "optical response and colour of a metal", "method": {"name": "r²SCAN", "program": "dft", "known_error": "In our tests on 21 metals, its reflectance near 633 nm missed the measured one by 4 percentage points in the median, but by 19 to 28 in copper, TiN and AuAl₂, and in an earlier test by 38 in VN."}, "notes": ["The spectrum is that of independent particles, without local fields or spin–orbit coupling. The free electrons' damping isn't calculated, but taken as 0.1 eV. The transitions between bands are smeared by 0.1 eV, and their lifetimes, which would smooth peaks and dips, are left out.", "A reflectance is a flat surface's at normal incidence, and the colour is that of its mirror reflection in daylight. They and ε are means over polarisations. The film is free-standing and has that mean ε, and the sunlight is AM1.5G. The sphere is far smaller than the wavelength, and a value for a range is a mean over photon energy.", "The lowest plasmon is taken as the first energy at which ε₁ rises through zero with an ε₂ under 2, or under 5 if that zero is sharp. The strongest peak of energy loss can lie far higher. Over 8 eV ε₁ often grazes zero, so the plasmon can be many eV wide, and another zero could have counted. Its energy hasn't been tested against measurement."], "structure": {"cell": {"a": 15.156, "b": 4.383, "c": 5.396, "beta": 99.54}, "sites": [["Sc", "4i", 0.1733, 0, 0.3295], ["Sc", "4i", 0.3886, 0, 0.2095], ["Pd", "2a", 0, 0, 0], ["Pt", "2c", 0, 0, 0.5], ["Pt", "4i", 0.2339, 0, 0.8358], ["Pt", "4i", 0.4318, 0, 0.7277]], "relaxed_in": "r²SCAN", "starting_structure": "a calculated one from the Alexandria database"}, "values": {"unscreened_plasma_energy_of_free_electrons_eV": 3.67, "least_unscreened_plasma_energy_over_polarisations_eV": 3.04, "polarisation_of_plasmon_and_onset": "in the direction in which the crystal conducts best", "lowest_plasmon_eV": 11.35, "interband_onset_eV": null, "reflectance_percent": {"450 nm": 48, "550 nm": 53, "633 nm": 52, "650 nm": 52}, "permittivity_at_633_nm": {"ε1": 2.0, "ε2": 20}, "interband_ε2": {"0.5 eV": 82, "0.75 eV": 53, "1 eV": 35, "1.25 eV": 23, "1.5 eV": 21, "2 eV": 20, "3 eV": 14, "5 eV": 9.9}, "colour_CIELAB": {"L*": 77, "a*": -2, "b*": 3, "C*": 4}, "sunlight_absorbed_by_an_opaque_piece_percent": 42, "daylight_through_a_10_nm_film_percent": 23, "width_of_hyperbolic_range_eV": 0.0, "absorption_of_a_small_sphere_in_water_um2_per_um3": {"400 to 700 nm": 15, "700 to 1350 nm": 6.0}, "mean_interband_ε2_from_800_to_2500_nm": 39}, "ground_state": {"method": "r²SCAN", "program": "dft", "energy_above_hull_meV_per_atom": 38, "magnetic_order": "none"}, "notes_on_the_results": {"notes": ["The free electrons' plasma energy is 3.67 eV (4.0 along b, 3.9 at 14° from a and 3.0 at 23° from c). The plasmon is given for light polarised in the direction in which the crystal conducts best. That polarisation's ε₁ first rises through zero at 1.78 eV, but with an ε₂ of 18 that is too damped to count as a plasmon. The lowest zero that is sharp, or has little loss, is the plasmon at 11.35 eV.", "For light polarised in the direction in which the crystal conducts best, the ε₂ of the transitions between bands is already over 1 at 0.3 eV, the lowest energy that is looked at, so no onset is given. A clear window, in which it stays under 1 just above the plasmon, is looked for only where the plasmon lies under 5 eV.", "At 633 nm, by axis, ε is −0.24 + 22i at 26° from a, 1.3 + 19i along b and 4.9 + 20i at 36° from c. Depending on the polarisation, the reflectance runs from 50 to 55%, a contrast of 6 points by the unrounded values.", "The absorption of a small sphere of it in water has no strong, clear peak between 0.5 and 5 eV, but rises to 54 μm² per μm³ by 5 eV. The sphere's plasmon needs ε₁ near −3.5 and a small ε₂.", "From 1.94 eV to 4.28 eV, ε₁ is negative for one polarisation and positive for another, and that is the widest of several such stretches. But to count as hyperbolic it has to be larger in size than ε₂ in both, and no such range is 0.05 eV wide. Within that stretch it comes nearest at 3.44 eV, where ε is −2.4 + 13i at 5° from c and 3.3 + 13i nearly perpendicular to the bc plane."]}, "run_times": {"this_property": ["r²SCAN single point with independent-particle optics (10 atoms, 360 k-points, 180-point k-mesh for the optics, 181 bands, k·p interpolation between the k-points): 66 s on 16 vCPUs (AMD EPYC)."]}}